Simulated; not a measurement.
{"formula": "AgBiF4", "space_group": "P4/mmm", "property": "surface energy and band edges", "of": {"face": "(1 0 0)", "termination": "half a plane of AgF2, with BiF2 at 1.98 Å beneath it as cut"}, "method": {"name": "r²SCAN on a slab, with HSE06 for the band edges that are marked so", "program": "dft", "known_error": "In our tests on ten faces, ionisation energies were on average 0.4 eV off in HSE06 and 0.8 in r²SCAN, and up to 1.1 and 1.7 too low (MgO), and seven faces' affinities 0.3 and 0.4 eV off on average, and up to 0.9 and 1.2; the surface energy is untested."}, "notes": ["The band edges are the crystal's own, and leave out the face's states in the gap.", "The cut leaves half of one plane on each side, and a face that ends in a whole plane can have very different values.", "The cut breaks 8.7 Ag–F (2.54 Å) and 8.7 Bi–F (2.38 Å) bonds per nm², for the two new faces together.", "The slab is bare and stoichiometric. A learned potential (PET-OMat) chose its cut and starting positions, from which r²SCAN relaxed it, with its middle held. A reconstruction may have been missed.", "The remaining notes are on the crystal's structure and ground state.", "r²SCAN puts Cu's and Ag's filled d levels too high, so such a compound's gap is typically 1 to 2 eV too narrow, and can close.", "With spin–orbit coupling a gap in r²SCAN is usually too narrow, so it needn't be nearer the real one than the gap without."], "structure": {"cell": {"a": 3.957, "c": 5.816}, "sites": [["Ag", "1a", 0, 0, 0], ["Bi", "1d", 0.5, 0.5, 0.5], ["F", "4i", 0, 0.5, 0.2734]], "relaxed_in": "r²SCAN", "starting_structure": "a calculated one, made by putting other elements into a structure from the Materials Project or the Crystallography Open Database and relaxing it with the learned potential PET-OMat", "slab": {"atoms": 72, "thickness_A": 23.7, "surface_cell": {"a": 3.96, "b": 11.63, "gamma": 90.0}}}, "values": {"surface_energy_J_per_m2": 0.41, "ionisation_energy_eV": 6.51, "electron_affinity_eV": 4.1, "ionisation_energy_hse06_eV": 7.58, "electron_affinity_hse06_eV": 3.78, "gap_at_face_eV": 2.14, "filled_surface_states_above_valence_top_eV": 0.27, "tensile_surface_stress_averaged_over_directions_N_per_m": 0.5, "outer_atoms_move_out_from_slab_middle_A": {"Ag": -0.18, "F": -0.24}}, "ground_state": {"method": "r²SCAN", "program": "dft", "energy_above_hull_meV_per_atom": 19, "magnetic_order": "none"}, "notes_on_the_results": {"notes": ["The values leave out spin–orbit coupling, which takes the crystal's gap from 2.41 to 1.92 eV, and can move both band edges.", "Another cut of this face gives 0.43 J/m²."]}, "run_times": {"this_property": ["The learned potential PET-OMat, first guess at the structure, which DFT may not use (6 atoms): 9 s on 4 vCPUs (AMD EPYC).", "The learned potential PET-OMat, screening and relaxations of candidate slabs, 3 runs (at most 128 atoms): from 45 s (1 face) to 8.5 min (13 faces) on 16 vCPUs (AMD EPYC), summing to 10 min.", "r²SCAN relaxation in a fixed cell, 8 runs (cell with vacuum): from 11 s (48 atoms, 9 k-points, 2 steps) to 53 s (72 atoms, 10 k-points, 6 steps) on 16 vCPUs (AMD EPYC), summing to 3.7 min.", "r²SCAN single point, 10 runs: from 4 s (12 atoms, 80 k-points) to 76 s (48 atoms, 8 k-points, cell with vacuum) on 4 vCPUs, summing to 5.1 min.", "r²SCAN single point, 5 runs (cell with vacuum): from 17 s (42 atoms, 18 k-points) to 40 s (72 atoms, 12 k-points) on 16 vCPUs (AMD EPYC), summing to 2.1 min.", "r²SCAN single point with band energies, 4 runs (cell with vacuum): from 27 s (42 atoms, 18 k-points, bands at 26 k-points) to 86 s (72 atoms, 12 k-points, bands at 21 k-points) on 16 vCPUs (AMD EPYC), summing to 3.2 min.", "r²SCAN single point with band energies, 2 runs (6 atoms, bands at 1 k-point): 5 s (72 k-points) and 6 s (108 k-points) on 4 vCPUs.", "HSE06 single point with band energies (6 atoms, 108 k-points, bands at 2 k-points): 11 s on 16 vCPUs (AMD EPYC).", "HSE06 single point, 4 runs (cell with vacuum): from 31 s (36 atoms, 9 k-points) to 1.7 min (48 atoms, 8 k-points) on 16 vCPUs (AMD EPYC), summing to 4.4 min.", "Together these used 6.8 vCPU-hours.", "These runs were for 4 cuts of its faces together."]}}